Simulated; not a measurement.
{"formula": "Y4IrSe2S", "space_group": "Imma", "property": "plasma frequency and Fermi velocity", "method": {"name": "r²SCAN", "program": "The DFT code and BoltzTraP2 26.3.1", "known_error": "In our tests on 28 metals, its plasma frequencies missed the measured ones by 13% in the median and were mostly too high, most of all in the magnets Fe and FeSn, at 1.7 and 2.6 times the measured."}, "notes": ["BoltzTraP2 interpolated the bands from 244 irreducible k-points. The sums over the Fermi surface are at 300 K, without spin–orbit coupling. The plasma frequency is Drude's, unscreened. All electrons are taken to have one mean free path λ, which isn't calculated. Correlations that make electrons heavier are left out."], "structure": {"cell": {"a": 8.002, "b": 8.201, "c": 11.595}, "sites": [["Y", "8h", 0, 0.0239, 0.2531], ["Y", "8i", 0.2421, 0.25, 0.4908], ["Ir", "4c", 0.25, 0.25, 0.25], ["Se", "4a", 0, 0, 0], ["Se", "4d", 0.25, 0.25, 0.75], ["S", "4b", 0, 0, 0.5]], "relaxed_in": "r²SCAN", "starting_structure": "a calculated one from the Alexandria database"}, "values": {"plasma_frequency_eV": 2.85, "rms_fermi_velocity_1e5_m_per_s": 3.47, "resistivity_times_mean_free_path_1e-16_ohm_m2": 22.4, "lowest_plasma_frequency_eV": 2.71, "highest_plasma_frequency_eV": 2.93, "resistivity_times_mean_free_path_along_best_axis_1e-16_ohm_m2": 20.7, "resistivity_times_mean_free_path_along_worst_axis_1e-16_ohm_m2": 24.8}, "ground_state": {"method": "r²SCAN", "program": "dft", "energy_above_hull_meV_per_atom": 26, "magnetic_order": "none"}, "notes_on_the_results": {"notes": ["The plasma frequency is 2.93 eV along a, 2.90 along b and 2.71 along c, with a root mean square of 2.85. On their own k-mesh, these sums have 0.61 states per eV and atom at the Fermi level.", "The resistivity times λ is 20.7 × 10⁻¹⁶ Ω m² along a, 22.1 along b and 24.8 along c, with a harmonic mean of 22.4."]}, "run_times": {"this_property": ["r²SCAN single point with band energies, 5 runs (16 atoms, 5×5×5 k-mesh): from 18 s (bands at 95 k-points) to 33 s (bands at 320 k-points) on 16 vCPUs, summing to 2.1 min.", "BoltzTraP2, band interpolation and Boltzmann transport, 3 runs (16 atoms, 6 bands): from 3 s (38 irreducible k-points) to 4 s (244 irreducible k-points) on 4 vCPUs (Intel Xeon), summing to 10 s.", "Together these used 35 vCPU-minutes."]}}